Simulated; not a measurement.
{"formula": "Ti2SnP", "space_group": "R3m", "property": "Mössbauer parameters", "of": {"nucleus": "119Sn"}, "method": {"name": "r²SCAN", "program": "dft", "known_error": "In our tests its isomer shifts missed 27 measured ones by 0.12 mm/s on average, and its splittings were typically a quarter off, and too large for tin(II)."}, "notes": ["The parameters are for atoms at rest. Velocities are for the γ ray of 23.87 keV. The splitting has the sign of eQVzz, for the excited level's tabulated quadrupole moment Q of −132 mb (Stone, IAEA, INDC(NDS)-0833, 2021).", "The isomer shift is against CaSnO₃ or SnO₂, from the density at the nucleus by a straight line that is fitted to the measured shifts of 27 sites. How well it ranks similar crystals hasn't been tested.", "Spin–orbit coupling is left out, which can move the gradients at and beside Sn. In our tests it moved some heavy elements' by next to nothing, and Bi's in Bi₂Se₃ by over half.", "The remaining notes are on the crystal's structure and ground state.", "r²SCAN puts grey tin, the reference for Sn, about 0.1 eV per atom too far below white tin, the metal (against the real difference in Mehl et al., arXiv:2010.07168). So a metal's formation energy can be about 0.1 eV too high for each Sn atom, as our fit to measured intermetallics also finds, with a wide scatter. That changes its energy above the hull only where elemental Sn is a competing phase."], "values": {"sites": {"Sn": {"isomer_shift_mm_per_s": 2.06, "quadrupole_splitting_mm_per_s": 2.05, "Vzz_1e21_V_per_m2": -24.7, "asymmetry": 0, "Vzz_axis": "along c"}}}, "structure": {"cell": {"a": 3.428, "c": 21.216}, "sites": [["Ti", "3a", 0, 0, 0], ["Ti", "3a", 0, 0, 0.2049], ["Sn", "3a", 0, 0, 0.4344], ["P", "3a", 0, 0, 0.6028]], "relaxed_in": "r²SCAN", "starting_structure": "a calculated one from the Alexandria database"}, "ground_state": {"method": "r²SCAN", "program": "dft", "energy_above_hull_meV_per_atom": 85, "magnetic_order": "none"}, "notes_on_the_results": {"notes": ["By Löwdin's projections, Sn's valence shell holds 1.49 s and 2.90 p electrons, of which the p orbital along the axis of Vzz holds 1.19 electrons, and the two across it 0.86 each on average. These counts move charge from anions to cations, so they compare only between sites with like neighbours, and to about 0.03 electron. In our tests such counts followed large changes of a gradient, but not always those of about 10%. In a few test crystals an s electron was worth about +3.6 mm/s of shift, and a p electron −0.4."]}, "run_times": {"this_property": ["r²SCAN single point with electric field gradients (4 atoms, 17,150 k-points): 29 s on 16 vCPUs (AMD EPYC).", "r²SCAN single point with electric field gradients (4 atoms, 5,776 k-points): 51 s on 4 vCPUs (AMD EPYC).", "r²SCAN single point (4 atoms, 3,200 k-points): 31 s on 4 vCPUs (AMD EPYC).", "Together these used 13 vCPU-minutes."]}}